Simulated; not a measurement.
{"reaction": "GaH2I → GaHI + H", "what": "Loss of H from dihydridoiodogallium as a radical, in the gas", "about": "Each species is calculated as one uncharged molecule in vacuum, in its lowest form found, whatever its form in a real solid, liquid or vapour. Molecules are chosen to fill series, and some have never been made.", "series": ["Loss of H from MH2I as a radical, in the gas", "Loss of X from GaIX2 as a radical, in the gas", "Loss of H from GaH2Z as a radical, in the gas", "Loss of H from GaHₙI₃₋ₙ as a radical, in the gas"], "method": {"program": "The DFT code, in Gaussian basis sets, with all electrons and scalar relativity (X2C).", "structures": "Shapes, conformers and spins were searched with the learned potential OrbMol-v2. The lowest few of each spin were then relaxed in PBE0-D3(BJ), which also gave the harmonic vibrations. That used x2c-TZVPPall on C and H, and the energies' basis on other atoms.", "energies": "Single points on those structures, each with a search for lower electronic states, in x2c-TZVPPall (quadruple zeta from K on) with added diffuse functions, and with no counterpoise correction. Open shells are unrestricted, and so is a singlet where that lowers it. Each species has the spin that is lowest in ωB97M-V, which is the main method. ωB97M(2) is a double hybrid.", "CCSD(T)": "On restricted Hartree–Fock orbitals, in x2c-TZVPPall, plus MP2's change on going to x2c-QZVPPall with added diffuse functions. Hf to Hg instead have cc-pwCVTZ-PP and cc-pwCVQZ-PP, with core potentials. The valence is correlated, with any shells just under it, and the rest is frozen. It isn't extrapolated to a complete basis.", "thermal_terms": "An ideal gas at 1 bar, of rigid rotors with PBE0-D3(BJ)'s unscaled harmonic vibrations. The entropy of modes under about 100 cm⁻¹ is damped by Grimme's formula. Only one conformer counts, so entropies and free energies of floppy molecules are rough. All the methods share these terms, and the spin–orbit shift.", "charges_and_bond_orders": "Intrinsic charges and spin populations come from the DFT code's own form of intrinsic atomic orbitals, and bond orders are Wiberg–Mayer indices in similar orbitals.", "spin_orbit_coupling": "Its shift is that of self-consistent two-component PBE0, in a triple-zeta basis with spin–orbit core potentials on heavy atoms. A light degenerate radical has its first-order lowering instead, and a free F, Cl or Br atom has its hydride's shift plus that lowering (an atom's from the DFT code's built-in PBE atom)."}, "check_against_measurements": "This reaction counts as unchecked, as the check had too few cases like it. On 36 measured main-group bond enthalpies (nearly all to H, halogens or alkyls, and none of them to Ga or In), ωB97M-V is off by a mean of 10 kJ/mol (3.1%), and passes the marks that were set beforehand.", "check_of_the_search": "Of 139 random reactions that were searched again, with 2.5 times the effort and other random starts, 0 of 263 species and 2 of 32 saddles came out over 4 kJ/mol lower. The largest fall in a barrier was 41 kJ/mol (13%). The reaction enthalpies moved by a mean of 0.1 kJ/mol (0.04%). That leaves out 1 whose repeat hadn't ended.", "products_less_reactants": {"enthalpy_at_298_K_kJ_per_mol": {"ωB97M-V": 320.6, "PBE0-D3(BJ)": 306.7, "r²SCAN-D4": 309.3, "ωB97M(2)": 324.0, "CCSD(T)": 326.1}, "agreement": "The 5 values agree on its sign. They span 19 kJ/mol, or 6% of ωB97M-V's.", "its_parts_kJ_per_mol": {"ωB97M-V electronic energy": 337.4, "spin–orbit shift": -0.6, "PBE0-D3(BJ) zero-point energy": -21.7, "heating to 298 K": 5.5}, "PBE0-D3(BJ)_entropy_at_298_K_J_per_mol_K": 121, "ωB97M-V_Gibbs_energy_at_1_bar_kJ_per_mol": {"298 K": 285, "500 K": 260, "700 K": 234}, "D3(BJ)_dispersion's_part_of_PBE0's_value_kJ_per_mol": 0.8}, "the_broken_bond_in_PBE0-D3(BJ)": {"ligand": "H", "distances_Å": {"Ga–H": 1.543}, "bond_order": 0.92, "relaxed_force_constant_N_per_m": 238, "ligand's_intrinsic_charge_e": -0.14, "ligand's_Bader_charge_e": -0.35, "electronic_energy_to_part_the_unrelaxed_fragments_kJ_per_mol": 324, "their_relaxation_afterwards_kJ_per_mol": {"the rest": -2, "the ligand": 0}}, "ceilings_on_the_rate": {"method": "A rough ceiling, as no path was searched: the equilibrium constant, times the rate at which the two products would rejoin if every collision of hard spheres 5 Å across did so, and at most kT/h. A barrier to rejoining, a change of spin or the need to line up makes the real rate lower, perhaps by powers of ten. It's the forward rate alone, in the high-pressure limit, so a small molecule at a reactor's pressure can be far slower, and a surface far faster. The rates aren't checked against measurements, and an error of 10 kJ/mol changes one 8-fold at 300 °C. The methods share their entropies, whose error can be tenfold too, and isn't in the spread.", "200 °C": {"log10_of_the_rate_per_s": {"ωB97M-V": -18.5, "PBE0-D3(BJ)": -16.9, "r²SCAN-D4": -17.2, "ωB97M(2)": -18.8, "CCSD(T)": -19.1}, "spread_across_methods_in_powers_of_ten": 2.2, "in_ωB97M-V": {"set_by": "the products' parting", "ΔH_kJ_per_mol": 322, "log10_of_the_prefactor_of_exp(−ΔH/RT)_per_s": 17.1}}, "300 °C": {"log10_of_the_rate_per_s": {"ωB97M-V": -12.3, "PBE0-D3(BJ)": -11.0, "r²SCAN-D4": -11.3, "ωB97M(2)": -12.6, "CCSD(T)": -12.8}, "spread_across_methods_in_powers_of_ten": 1.8, "in_ωB97M-V": {"set_by": "the products' parting", "ΔH_kJ_per_mol": 323, "log10_of_the_prefactor_of_exp(−ΔH/RT)_per_s": 17.2}}, "400 °C": {"log10_of_the_rate_per_s": {"ωB97M-V": -7.9, "PBE0-D3(BJ)": -6.9, "r²SCAN-D4": -7.1, "ωB97M(2)": -8.2, "CCSD(T)": -8.4}, "spread_across_methods_in_powers_of_ten": 1.5, "in_ωB97M-V": {"set_by": "the products' parting", "ΔH_kJ_per_mol": 324, "log10_of_the_prefactor_of_exp(−ΔH/RT)_per_s": 17.2}}}, "species": [{"species": "GaH2I", "name": "dihydridoiodogallium", "formula": "H2GaI", "spin": "singlet", "starts_relaxed": {"by the learned potential": 16, "by DFT, until clearly higher": 3}, "in_PBE0-D3(BJ)": {"bonds_to_the_centre": [{"ligand": "H", "count": 2, "distances_Å": {"Ga–H": 1.543}, "bond_order": 0.92, "relaxed_force_constant_N_per_m": 238, "ligand's_intrinsic_charge_e": -0.14}, {"ligand": "I", "count": 1, "distances_Å": {"Ga–I": 2.487}, "bond_order": 1.17, "relaxed_force_constant_N_per_m": 162, "ligand's_intrinsic_charge_e": -0.17}], "angles_degrees": {"H–Ga–H": [129], "H–Ga–I": [116]}, "centre's_charge_e": {"intrinsic": 0.45, "Bader": 1.16}, "dipole_moment_D": 1.65, "highest_filled_level_eV": -7.46, "orbital_gap_eV": 5.47, "zero_point_energy_kJ_per_mol": 36.4, "entropy_at_298_K_J_per_mol_K": 284, "strongest_harmonic_infrared_bands_[cm⁻¹,km/mol]": [[247, 26], [599, 58], [727, 232], [2020, 88], [2033, 165]], "atoms_Å": "Ga 0.000 0.000 0.000; H -0.297 -0.222 -1.498; H 1.023 0.953 0.653; I -1.354 -1.364 1.578"}}, {"species": "GaHI", "name": "hydridoiodogallium", "formula": "HGaI", "spin": "doublet", "⟨S²⟩_in_ωB97M-V": 0.755, "starts_relaxed": {"by the learned potential": 8, "by DFT, until clearly higher": 3}, "in_PBE0-D3(BJ)": {"bonds_to_the_centre": [{"ligand": "H", "count": 1, "distances_Å": {"Ga–H": 1.593}, "bond_order": 0.91, "relaxed_force_constant_N_per_m": 178, "ligand's_intrinsic_charge_e": -0.12}, {"ligand": "I", "count": 1, "distances_Å": {"Ga–I": 2.518}, "bond_order": 1.23, "relaxed_force_constant_N_per_m": 141, "ligand's_intrinsic_charge_e": -0.15}], "angles_degrees": {"H–Ga–I": [117]}, "centre's_charge_e": {"intrinsic": 0.27, "Bader": 0.76}, "centre's_intrinsic_spin_population": 0.69, "dipole_moment_D": 1.7, "highest_filled_level_eV": -6.16, "orbital_gap_eV": 2.91, "zero_point_energy_kJ_per_mol": 14.7, "entropy_at_298_K_J_per_mol_K": 290, "strongest_harmonic_infrared_bands_[cm⁻¹,km/mol]": [[229, 25], [489, 27], [1745, 155]], "atoms_Å": "Ga 0.000 0.000 0.000; H -1.489 -0.408 0.390; I 1.250 -1.565 -1.526"}}, {"species": "H", "name": "hydrogen atom", "formula": "H", "smiles": "[H]", "spin": "doublet", "⟨S²⟩_in_ωB97M-V": 0.75}], "run_times": ["search over shapes, conformers and spins, with the learned potential OrbMol-v2, 2 runs (3 to 4 atoms): 11 to 16 s each on 4 vCPUs (AMD EPYC, Intel Xeon).", "PBE0-D3(BJ) relaxations and vibrations, in the DFT code, 3 runs (1 to 4 atoms): 4 to 179 s each on 4 vCPUs (AMD EPYC, Intel Xeon).", "single points in four functionals, with PBE0's charges and bond orders, in the DFT code, 3 runs (1 to 4 atoms): 7 to 54 s each on 4 vCPUs (AMD EPYC, Intel Xeon).", "PBE0 single points without and with spin–orbit coupling, in the DFT code, 3 runs (1 to 4 atoms): 3 to 28 s each on 4 vCPUs (AMD EPYC).", "CCSD(T) in a triple-zeta basis, and MP2 in a quadruple-zeta one, in the DFT code, 2 runs (3 to 4 atoms): 16 to 20 s each on 8 vCPUs (AMD EPYC).", "CCSD(T) in a triple-zeta basis, and MP2 in a quadruple-zeta one, in the DFT code (1 atoms): 2 s on 4 vCPUs (AMD EPYC).", "PBE0-D3(BJ) single points of the two unrelaxed fragments, in the DFT code (3 atoms): 9 s on 4 vCPUs (AMD EPYC)."]}